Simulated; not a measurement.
{"material": "Pnma Ru₂Si(100) on P6₃/mmc Co(10-10)", "family": "joints between two conductors", "design": {"substrate": "Co", "film": "Ru2Si", "fit": 1}, "method": "One abrupt interface between two stoichiometric slabs in vacuum, at 0 K, with the film strained to the substrate. Indices are on the axes of each space group's standard setting. Each crystal was relaxed beforehand in r²SCAN+rVV10 in VASP. The learned potential PET-MAD ranked its faces and endings, and with D3 chose the arrangement, and but for magnetic metals and some other magnets set the film's thinning and inner displacements and each slab's far face, which DFT holds as they are. r²SCAN+rVV10 in our DFT code (PAW, 480 eV, dipole correction) relaxed up to 6 Å on each side of the interface, and the same atoms of each slab alone, for up to three pairs of endings. The values are those of the pair with the highest work of separation less the cost of its two cuts, which is the potential's less what the bare slabs gain in DFT.", "check_against_measurements": {"summary": "The works were compared with published values for 30 pairs. The 6 pairs of solid elements, whose values rest on estimated surface energies, were 0.27 J/m² off (root mean square), but the 24 of a metal on a carbide, nitride or boride, mostly measured as liquid drops and then raised by 28% (the median by which the solid metals' calculated surface energies exceed their liquids' measured surface tensions), were 1.3 J/m² too high on average, and their differences hardly beat predicting none (1.15 against 1.26 J/m²). The work functions of 41 faces, nearly all of elements, were 0.31 eV off, and 0.11 eV too low on average. Works between other compounds, and the distance, are unchecked. About a fifth of the library was added after this comparison: most of its magnets, ordered alloys and semimetals, every crystal of over 24 atoms, and those with Pr, Nd or a noble gas.", "properties": {"work of separation": {"bar": "missed, with an error in a change of 1.18 J/m², against a bar of 0.45 and 1.44 for predicting no change", "least_change_taken_as_resolved": "1.45 J/m²"}, "contact potential": {"bar": "missed, with an error in a change of 0.41 eV, against a bar of 0.30 and 0.82 for predicting no change", "least_change_taken_as_resolved": "0.45 eV"}}}, "warnings": ["Nothing tests how far the two crystals would react in time, or whether this interface could be grown. Other faces, endings or oxygen contents can give very different values."], "substrate": {"formula": "Co", "space_group": "P6_3/mmc", "lattice_lengths_A": [2.466, 2.466, 4.003], "face": "(10-10)", "cells_in_the_ending": 1, "outer_planes_before_relaxing": "Co, Co at 0.7 Å, Co at 2.1 Å, Co at 2.8 Å", "bare_work_function_eV": 4.83}, "film": {"formula": "Ru2Si", "space_group": "Pnma", "lattice_lengths_A": [5.26, 4.004, 7.383], "face": "(100)", "cells_in_the_ending": 1, "outer_planes_before_relaxing": "RuSi, Ru₂ at 1.1 Å, RuSi at 2.0 Å, RuSi at 2.7 Å", "on_the_relaxed_bare_face": "each element's outermost atom lies at a depth of 0.0 Å for Si and 0.1 Å for Ru", "note": "The lattice lengths are the unstrained crystal's, and the bare levels the strained film's.", "bare_work_function_eV": 4.86}, "fit": "1 cell of Ru₂Si(100) on 3 of Co(10-10), with [010] along [0001], in 29.6 Å² and 66 atoms; the film is strained by +0.2% and +0.0% in the plane and +0.1% along its normal", "values": {"work_of_separation_J_per_m2": 4.83, "shortest_distance_across_A": 2.39, "contact_potential_eV": 0.03}, "standard_errors": {}, "definitions": {"work_of_separation_J_per_m2": "The energy to part the interface into two relaxed slabs, with the film still strained.", "shortest_distance_across_A": "The shortest distance between an atom of the substrate and one of the film.", "contact_potential_eV": "The film's work function less the substrate's, on the bare faces that join."}, "search": ["the learned potential PET-MAD, with D3's dispersion, relaxed 30 placings of 3 pairs of endings, and has a work of separation of 5.39 J/m² for this one", "Co ends, before relaxing and in one cell of its face, in Co, Co at 0.7 Å, Co at 2.1 Å, Co at 2.8 Å", "Ru₂Si ends, before relaxing and in one cell of its face, in RuSi, Ru₂ at 1.1 Å, RuSi at 2.0 Å, RuSi at 2.7 Å", "the potential has no spin, and was given Ni in place of Co", "in the search, ferromagnetic Co kept its bulk's structure throughout"], "other_endings": ["in the same DFT with Ru₂Si ending in Ru, RuSi at 0.9 Å, RuSi at 1.6 Å, Ru₂ at 2.6 Å (the cut goes through a plane of Ru₂, and leaves it partly filled, with Ru), which ranks 0.15 J/m² behind: contact potential −0.33 eV and work of separation 4.74 J/m², with a bare work function of 4.50 eV for Ru₂Si and Ru–Co nearest across (its joined cell's furthest atom, of Co, moved 0.55 Å)", "in the same DFT with Ru₂Si ending in Ru₂, RuSi at 1.0 Å, RuSi at 1.7 Å, Ru₂ at 2.7 Å, which ranks 0.22 J/m² behind: contact potential −0.54 eV and work of separation 4.72 J/m², with a bare work function of 4.29 eV for Ru₂Si and Si–Co nearest across (its joined cell's furthest atom, of Ru, moved 0.88 Å)"], "bonding": "shortest distance across 2.39 Å (Si–Co, the film's atom first); contacts within 1.17 times their covalent radii and 0.7 Å of both atoms' shortest: Si–Co 13.5 per nm² at 2.39–2.44 Å, Ru–Co 40.5 per nm² at 2.42–3.11 Å", "structure": {"cell_A": [[0.0, 4.003, 0.0], [-7.399, 0.0, 0.0], [0.0, 0.0, 38.4]], "symbols": "Co Co Co Co Co Co Co Co Co Co Co Co Co Co Co Co Co Co Co Co Co Co Co Co Co Co Co Co Co Co Co Co Co Co Co Co Si Ru Ru Ru Ru Si Si Ru Ru Ru Ru Si Si Ru Ru Ru Ru Si Si Ru Ru Ru Ru Si Si Ru Ru Ru Ru Si", "substrate_atoms": 36, "positions_from_the_learned_potential_A": [[-3.7, 3.0, 6.9], [-4.93, 1.0, 7.62], [-2.47, 3.0, 9.04], [-3.7, 1.0, 9.75], [-3.7, 3.0, 11.17], [-4.93, 1.0, 11.89], [-2.47, 3.0, 13.31], [-3.7, 1.0, 14.02], [-3.7, 3.0, 15.45], [-4.93, 1.0, 16.16], [-2.47, 3.0, 17.58], [-3.7, 1.0, 18.29], [-1.23, 3.0, 6.9], [-2.47, 1.0, 7.62], [-0.0, 3.0, 9.04], [-1.23, 1.0, 9.75], [-1.23, 3.0, 11.17], [-2.47, 1.0, 11.89], [-0.0, 3.0, 13.31], [-1.23, 1.0, 14.02], [-1.23, 3.0, 15.45], [-2.47, 1.0, 16.16], [-0.0, 3.0, 17.58], [-1.23, 1.0, 18.29], [-6.17, 3.0, 6.9], [-7.4, 1.0, 7.62], [-4.93, 3.0, 9.04], [-6.17, 1.0, 9.75], [-6.17, 3.0, 11.17], [-7.4, 1.0, 11.89], [-4.93, 3.0, 13.31], [-6.17, 1.0, 14.02], [-6.17, 3.0, 15.45], [-7.4, 1.0, 16.16], [-4.93, 3.0, 17.58], [-6.17, 1.0, 18.29], [-4.83, 1.0, 31.5], [-7.38, 1.0, 31.38], [-2.52, 0.99, 30.85], [-5.79, 3.0, 30.65], [-0.95, 3.0, 30.04], [-3.43, 3.0, 29.7], [-7.16, 1.0, 29.08], [-4.65, 0.99, 29.01], [-2.05, 0.99, 28.25], [-6.32, 3.0, 28.08], [-3.68, 2.99, 27.29], [-1.22, 2.99, 27.08], [-4.91, 0.99, 26.59], [-7.4, 0.99, 26.41], [-2.62, 1.01, 25.61], [-5.75, 2.99, 25.46], [-0.96, 3.0, 24.65], [-3.46, 3.0, 24.47], [-7.14, 1.0, 23.99], [-4.68, 1.0, 23.79], [-2.06, 1.0, 23.03], [-6.3, 3.0, 22.8], [-3.76, 3.0, 21.99], [-1.19, 3.0, 22.08], [-5.0, 1.0, 21.37], [-0.01, 1.0, 20.98], [-2.57, 1.0, 20.49], [-5.9, 3.0, 20.09], [-1.1, 3.0, 19.7], [-3.62, 3.0, 19.52]], "relaxed_positions_A": [[-3.7, 3.0, 6.9], [-4.93, 1.0, 7.62], [-2.47, 3.0, 9.04], [-3.7, 1.0, 9.75], [-3.7, 3.0, 11.17], [-4.93, 1.0, 11.89], [-2.47, 3.0, 13.3], [-3.71, 1.0, 14.01], [-3.71, 3.0, 15.43], [-4.97, 1.0, 16.16], [-2.39, 3.0, 17.48], [-3.71, 1.0, 18.18], [-1.23, 3.0, 6.9], [-2.47, 1.0, 7.62], [0.0, 3.0, 9.04], [-1.23, 1.0, 9.75], [-1.23, 3.0, 11.17], [-2.47, 1.0, 11.89], [0.0, 3.0, 13.29], [-1.23, 1.0, 14.01], [-1.21, 3.0, 15.42], [-2.48, 1.0, 16.1], [0.12, 3.0, 17.58], [-1.23, 1.0, 18.23], [-6.17, 3.0, 6.9], [-7.4, 1.0, 7.62], [-4.93, 3.0, 9.04], [-6.17, 1.0, 9.75], [-6.17, 3.0, 11.17], [-7.4, 1.0, 11.89], [-4.94, 3.0, 13.3], [-6.18, 1.0, 14.02], [-6.15, 3.0, 15.43], [-7.4, 1.0, 16.17], [-4.92, 3.0, 17.59], [-6.21, 1.0, 18.5], [-4.83, 1.0, 31.56], [-7.39, 1.0, 31.44], [-2.52, 1.0, 30.91], [-5.79, 3.0, 30.71], [-0.95, 3.0, 30.1], [-3.44, 3.0, 29.76], [-7.16, 1.0, 29.14], [-4.66, 1.0, 29.07], [-2.06, 0.99, 28.31], [-6.32, 3.0, 28.14], [-3.69, 3.0, 27.35], [-1.23, 3.0, 27.14], [-4.92, 0.99, 26.65], [-7.4, 0.99, 26.47], [-2.63, 1.01, 25.67], [-5.76, 2.99, 25.52], [-0.96, 3.0, 24.7], [-3.47, 3.0, 24.52], [-7.15, 1.0, 24.03], [-4.69, 1.0, 23.84], [-2.08, 1.0, 23.05], [-6.3, 3.0, 22.86], [-3.77, 3.0, 22.01], [-1.2, 3.0, 22.12], [-5.03, 1.0, 21.44], [-0.02, 1.0, 21.1], [-2.59, 1.0, 20.47], [-5.9, 3.0, 20.14], [-1.06, 3.0, 19.68], [-3.57, 3.0, 19.56]], "largest_force_eV_per_A": 0.071}, "run_times": ["structure search with the learned potential PET-MAD and D3 (66 atoms): 137 s on 16 vCPUs (AMD EPYC).", "r²SCAN+rVV10 relaxation of a slab in our DFT code (66 atoms): 1,150 s on 16 vCPUs (Intel Xeon).", "r²SCAN+rVV10 single point of a slab in our DFT code, 6 runs (30 to 66 atoms): 26 to 1,054 s each on 16 vCPUs (Intel Xeon).", "r²SCAN+rVV10 relaxation of a slab in our DFT code, 7 runs (30 to 66 atoms): 30 to 3,642 s each on 16 vCPUs (AMD EPYC, Intel Xeon).", "r²SCAN+rVV10 single point of a slab in our DFT code (66 atoms): 3,252 s on 16 vCPUs (Intel Xeon)."]}